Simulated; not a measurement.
{"title": "SnH₄(g) → SnH₃* + H*, at neighbouring atoms of two dimers in one row (bare Ge and bare Ge) on Si(001)-2×1", "sort": "dissociative adsorption", "process": "epitaxy on Si from the vapour, or its doping, pretreatment or contamination", "equation": "SnH₄(g) → SnH₃* + H*", "surface": "Si(001)-2×1: rows of dimers, eight to a cell. It is clean. The site is neighbouring atoms of two dimers in one row (Ge and Ge), which are bare. In the equation, * marks a group on the surface.", "molecules": ["stannane"], "series": [{"series": "dissociative adsorption, as the reaction changes (crystal: Si; face: (001)-2×1; cover of the other sites: none; at neighbouring atoms of two dimers in one row (bare Ge and bare Ge))", "what_changes": "the reaction", "here": "SnH₄(g) → SnH₃* + H*"}, {"series": "dissociative adsorption, as the site's atoms change (reaction: SnH₄(g) → SnH₃* + H*; crystal: Si; face: (001)-2×1; cover of the other sites: none; site: neighbouring atoms of two dimers in one row)", "what_changes": "the site's atoms", "here": "at neighbouring atoms of two dimers in one row (bare Ge and bare Ge)"}, {"series": "dissociative adsorption, as the site changes (reaction: SnH₄(g) → SnH₃* + H*; crystal: Si; face: (001)-2×1; cover of the other sites: none; site's atoms: Ge and Ge)", "what_changes": "the site", "here": "at neighbouring atoms of two dimers in one row (bare Ge and bare Ge)"}], "method": {"slab": "The slab has 7 atomic layers, and was built at the bulk's r²SCAN+rVV10 lattice constants. Its lowest two layers are held, as is the underside's ending of H. The top's reconstruction and cover were chosen, and weren't tested against others. For this record DFT relaxed all but the 64 held atoms of the slab's 144 (Ge₂Si₁₁₀H₃₂), in a periodic cell of 15.37 by 15.37 Å at 90° (2.36 nm²) that is 25 Å high.", "dft": "Plane-wave PAW DFT in our DFT code, with a cutoff of 510 eV (around which the plane waves fade out), the single k-point (0.25, 0.25), Gaussian smearing of 0.02 eV and a dipole correction. Each gas is one molecule in a box, at the same cutoff. Structures were converged on r²SCAN+rVV10's own forces, to 0.03 eV/Å unless a doubt says otherwise, by our optimiser, in which a learned potential only chooses the next point. Each energy is then a single point with a search for lower electronic states, magnetic ones included. The values in HSE06-D3(BJ), rev-vdW-DF2 and RPBE are such single points on r²SCAN+rVV10's structures, and not those methods' own minima or saddles. RPBE has no dispersion term, so can put a state that dispersion binds, as it does a large adsorbed molecule, far too high.", "search": "Paths were searched with the potential PET-MAD (PET-MAD-S 1.6, learned from r²SCAN without spin), with D3(BJ) added. From 2 choices of reacting atoms it relaxed 112 poses with the bonds half made, tried to climb from 19 of them to saddles, and drove the bonds from 10 other starts, and found 8 paths, repeats included. One of the lowest paths was then tried in DFT. Each saddle has a negative curvature in DFT, and was followed down on both sides. A lower path, or another reaction altogether, may exist. Any barrier between the gas and the path's start wasn't searched for in DFT.", "zero_point_terms": "They are harmonic, from the vibrations of 12 atoms at and around the reacting bonds, with all the others held. Each is for r²SCAN+rVV10's own states, and needn't suit a method whose value is between others. ", "warnings": "The optimiser's points go through the program's interface for dynamics, which can warn of a trajectory's energy whenever the search jumps to an unrelated structure. A real change of electronic state at a given structure shows against its single point, and is then listed as a doubt."}, "known_errors": ["This sort of step missed our check against measurements. Against 3 measured activation energies of hydrides' and HCl's sticking on Si(001) and Ge(001), with zero-point terms added and the lowest of our mechanisms for each, r²SCAN+rVV10 was off by 0.33 eV on average (98% of their mean size), and too low in each. On the same structures the error was 0.26 eV (77%) in HSE06-D3(BJ), 0.21 eV (62%) in rev-vdW-DF2, 0.19 eV (57%) in RPBE. An apparent activation energy of sticking is only a rough measure of the saddle's energy from the gas.", "In 94 random steps of this kind, a second search with two to four times the tries found a path more than 0.1 eV lower, or one with no barrier, in 6, where barriers averaged 1.0 eV. Six slower ones hadn't ended, and neither search can find a mechanism that wasn't among its routes.", "On our structures, mostly of non-metals, VASP's single points repeated 133 of r²SCAN+rVV10's barriers to 0.008 eV on average (1% of their mean size), and 159 reaction energies to 0.012 eV (1%). A finer k-mesh moved such values by under 0.01 eV on average (under 1%), and by 0.17 eV at most.", "Energies are electronic ones, extrapolated to no smearing, with no zero-point, thermal or entropy terms and no spin–orbit coupling. They hold for this slab and coverage, and the slab's size wasn't varied for this case."], "doubts": ["Some of these results are doubtful; see the notes after them."], "reacting_bonds": {"site_and_mechanism": "SnH₃ goes to a surface Ge atom and H to the other", "bonds_to_form": ["Sn145–Ge15", "H146–Ge11"], "bonds_to_break": ["Sn145–H146"]}, "outcome": "One saddle was found on the path.", "values": [{"quantity": "barrier", "definition": "The energy of the saddle less that of the adsorbed complex. The path itself starts 0.16 eV above the latter, and no barrier between those two was calculated.", "eV": {"r²SCAN+rVV10": 0.33, "HSE06-D3(BJ)": 0.42, "rev-vdW-DF2": 0.35, "RPBE": 0.23}, "agreement": "The slab's 3 methods with dispersion span 0.09 eV, or 27% of r²SCAN+rVV10's value.", "zero_point_term_to_add_eV": {"r²SCAN+rVV10": -0.03}}, {"quantity": "saddle's energy from the gas", "definition": "The energy of the saddle less that of the reactants apart. It's negative where the saddle lies below the gas's level.", "eV": {"r²SCAN+rVV10": -0.4, "HSE06-D3(BJ)": -0.46, "rev-vdW-DF2": -0.3, "RPBE": 0.18}, "agreement": "The slab's 3 methods with dispersion agree on the sign, and span 0.16 eV, or 40% of r²SCAN+rVV10's value. RPBE, without dispersion, has the opposite sign to r²SCAN+rVV10.", "zero_point_term_to_add_eV": {"r²SCAN+rVV10": 0.01}}, {"quantity": "reverse barrier", "definition": "The energy of the saddle less that of the path's end.", "eV": {"r²SCAN+rVV10": 1.5, "HSE06-D3(BJ)": 1.49, "rev-vdW-DF2": 1.1, "RPBE": 1.13}, "agreement": "The slab's 3 methods with dispersion span 0.40 eV, or 27% of r²SCAN+rVV10's value.", "zero_point_term_to_add_eV": {"r²SCAN+rVV10": -0.05}}, {"quantity": "adsorption energy", "definition": "The energy of the adsorbed complex less that of the reactants apart. It's negative where the gas binds, before it reacts. Only places near the reacting sites were searched.", "eV": {"r²SCAN+rVV10": -0.73, "HSE06-D3(BJ)": -0.88, "rev-vdW-DF2": -0.65, "RPBE": -0.05}, "agreement": "The slab's 3 methods with dispersion agree on the sign, and span 0.23 eV, or 32% of r²SCAN+rVV10's value. RPBE, without dispersion, has the same sign as r²SCAN+rVV10.", "zero_point_term_to_add_eV": {"r²SCAN+rVV10": 0.03}}, {"quantity": "reaction energy", "definition": "The energy of the path's end less that of the reactants apart. It's negative where the step releases energy. The product is the minimum in which this path ends, relaxed again from a start with unpaired spins, and may not be the lowest.", "eV": {"r²SCAN+rVV10": -1.9, "HSE06-D3(BJ)": -1.95, "rev-vdW-DF2": -1.4, "RPBE": -0.96}, "agreement": "The slab's 3 methods with dispersion agree on the sign, and span 0.55 eV, or 29% of r²SCAN+rVV10's value. RPBE, without dispersion, has the same sign as r²SCAN+rVV10.", "zero_point_term_to_add_eV": {"r²SCAN+rVV10": 0.06}}], "rate_constants": {"about": "log₁₀ of rates in s⁻¹ over one saddle at one site, by harmonic transition-state theory. Each takes its method's energies, and r²SCAN+rVV10's quantum vibrations of the atoms that the zero-point terms cover, with those under 50 cm⁻¹ raised to that. The spread is that of the methods with dispersion. It isn't the whole error, since tunnelling, other paths, anharmonic motion and the other atoms' entropy are left out. None is given where a barrier is too low for the theory, or from a molecule that the method binds by under 3kT. They haven't been checked against measurements, and aren't rates of growth or etching.", "tables": [{"of": "From the gas over the saddle. It's for a free site and an ideal gas at 1 Torr, and holds while adsorbed molecules mostly desorb again. None is given where they would mostly fill the site.", "rates": [{"celsius": 400, "log10_per_second": {"r²SCAN+rVV10": null, "HSE06-D3(BJ)": null, "rev-vdW-DF2": 4.0, "RPBE": 0.4}}, {"celsius": 600, "log10_per_second": {"r²SCAN+rVV10": 4.2, "HSE06-D3(BJ)": null, "rev-vdW-DF2": 3.7, "RPBE": 0.9}}, {"celsius": 800, "log10_per_second": {"r²SCAN+rVV10": 3.9, "HSE06-D3(BJ)": 4.2, "rev-vdW-DF2": 3.5, "RPBE": 1.2}, "spread_in_decades": 0.7}, {"celsius": 1000, "log10_per_second": {"r²SCAN+rVV10": 3.8, "HSE06-D3(BJ)": 4.0, "rev-vdW-DF2": 3.4, "RPBE": 1.5}, "spread_in_decades": 0.6}]}, {"of": "From the adsorbed complex over the saddle. The molecule can desorb instead, so this doesn't rank gases by how readily they react. ", "rates": [{"celsius": 400, "log10_per_second": {"r²SCAN+rVV10": 9.5, "HSE06-D3(BJ)": 8.9, "rev-vdW-DF2": 9.4, "RPBE": null}, "spread_in_decades": 0.6}, {"celsius": 600, "log10_per_second": {"r²SCAN+rVV10": 10.0, "HSE06-D3(BJ)": 9.5, "rev-vdW-DF2": 9.9, "RPBE": null}, "spread_in_decades": 0.5}, {"celsius": 800, "log10_per_second": {"r²SCAN+rVV10": 10.4, "HSE06-D3(BJ)": 10.0, "rev-vdW-DF2": 10.3, "RPBE": null}, "spread_in_decades": 0.4}, {"celsius": 1000, "log10_per_second": {"r²SCAN+rVV10": 10.6, "HSE06-D3(BJ)": 10.3, "rev-vdW-DF2": 10.5, "RPBE": null}, "spread_in_decades": 0.3}]}, {"of": "Backwards from the path's end over the saddle.", "rates": [{"celsius": 400, "log10_per_second": {"r²SCAN+rVV10": 1.5, "HSE06-D3(BJ)": 1.5, "rev-vdW-DF2": 4.5, "RPBE": 4.2}, "spread_in_decades": 3.0}, {"celsius": 600, "log10_per_second": {"r²SCAN+rVV10": 4.0, "HSE06-D3(BJ)": 4.0, "rev-vdW-DF2": 6.3, "RPBE": 6.1}, "spread_in_decades": 2.3}, {"celsius": 800, "log10_per_second": {"r²SCAN+rVV10": 5.5, "HSE06-D3(BJ)": 5.6, "rev-vdW-DF2": 7.4, "RPBE": 7.3}, "spread_in_decades": 1.9}, {"celsius": 1000, "log10_per_second": {"r²SCAN+rVV10": 6.6, "HSE06-D3(BJ)": 6.6, "rev-vdW-DF2": 8.2, "RPBE": 8.1}, "spread_in_decades": 1.6}]}]}, "notes": ["HSE06-D3(BJ)'s values are less sure, since the program warned of the surface before the step, the saddle, the path's end and the adsorbed complex (dispersion reference change)."], "states": {"about": "All of these are r²SCAN+rVV10's, unless a key names another method. An atom's number is its place in the cell, and a bonded neighbour is any atom within about 1.3 times the sum of the covalent radii, which at a saddle can be a mere contact. Energies count from the surface before the step, with any arriving gas far away. An imaginary wavenumber is from DFT's curvature along a direction that the optimiser's model gave, so its size is a lower limit. Stiff vibrations are the harmonic ones above 1300 cm⁻¹, of the atoms around the reacting bonds alone. Bader's charges are left out where their basins were doubtful, and on a slab with covalent bonds between like atoms, where their signs can mislead. Löwdin's are on another scale, and are too positive by the electrons that their orbitals miss, as their mean shows. Atoms' moments are Hirshfeld's. A slab's gap and edges are those of the whole thin slab at its k-points, surface states and underside included, so they aren't the material's own. Those points omit Γ, so they can overstate even the slab's gap, and serve only to compare states. Where a molecule has no bound empty level, its LUMO is a state of its box. The dipole is the whole cell's, and is positive where its positive end is on top.", "in_order": [{"state": "the surface before the step", "is": "a minimum", "bonded_neighbours_Å": {"Ge11": "Si27 2.38, Si23 2.38, Si12 2.41", "Ge15": "Si16 2.45, Si27 2.46, Si31 2.46"}, "loewdin_charges_e": {"Ge11": 0.17, "Ge15": -0.16, "mean of all atoms": 0.04}, "gap_eV": {"r²SCAN+rVV10": 0.61, "HSE06-D3(BJ)": 0.99}, "band_edges_from_the_vacuum_eV": {"r²SCAN+rVV10": {"highest_filled": -5.33, "lowest_empty": -4.73}, "HSE06-D3(BJ)": {"highest_filled": -5.49, "lowest_empty": -4.51}}, "dipole_e_Å": -0.3}, {"state": "the arriving gas", "is": "a molecule of SnH₄", "lengths_Å": {"Sn145–H146": 1.7}, "stiff_vibrations_per_cm": [1944, 1950, 1950, 1950], "bonded_neighbours_Å": {"Sn145": "H146 1.70, H148 1.70, H149 1.71, H147 1.71", "H146": "Sn145 1.70"}, "loewdin_charges_e": {"Sn145": 0.6, "H146": -0.1, "mean of all atoms": 0.04}, "homo_lumo_gap_eV": {"r²SCAN+rVV10": 7.91, "HSE06-D3(BJ)": 8.1}}, {"state": "the adsorbed complex", "is": "a minimum off the path, the lowest that was found with the gas whole, which may lie at another site", "energy_eV": -0.73, "lengths_Å": {"Sn145–H146": 1.7, "H149–Si14": 1.71, "Sn145–Si14": 3.22}, "stiff_vibrations_per_cm": [1570, 1934, 1965, 1968], "bonded_neighbours_Å": {"Si14": "H149 1.71, Si26 2.36, Si30 2.36, Si13 2.42, Sn145 3.22", "Sn145": "H148 1.70, H146 1.70, H147 1.70, H149 1.83, Si14 3.22", "H146": "Sn145 1.70", "H149": "Si14 1.71, Sn145 1.83"}, "loewdin_charges_e": {"Si14": 0.2, "Sn145": 0.76, "H146": -0.07, "H149": -0.09, "mean of all atoms": 0.04}, "gap_eV": {"r²SCAN+rVV10": 0.66, "HSE06-D3(BJ)": 1.04}, "dipole_e_Å": 0.12, "other_bonds_since_the_reactants": "Si14–Sn145 and Si14–H149 formed"}, {"state": "the path's start", "is": "a minimum", "energy_eV": -0.58, "lengths_Å": {"Sn145–Ge15": 4.19, "H146–Ge11": 1.82, "Sn145–H146": 1.8}}, {"state": "the saddle", "is": "a saddle", "energy_eV": -0.4, "lengths_Å": {"Sn145–Ge15": 3.18, "H146–Ge11": 1.74, "Sn145–H146": 1.93}, "angles_deg": {"H146–Sn145–Ge15": 73, "Sn145–H146–Ge11": 159}, "imaginary_wavenumber_per_cm": 59, "stiff_vibrations_per_cm": [1365, 1883, 1889, 1932], "bonded_neighbours_Å": {"Ge11": "H146 1.74, Si27 2.38, Si23 2.42, Si12 2.50", "Ge15": "Si27 2.40, Si16 2.43, Si31 2.45, Sn145 3.18", "Sn145": "H149 1.71, H147 1.71, H148 1.72, H146 1.93, Ge15 3.18", "H146": "Ge11 1.74, Sn145 1.93"}, "loewdin_charges_e": {"Ge11": 0.1, "Ge15": -0.2, "Sn145": 0.66, "H146": -0.1, "mean of all atoms": 0.04}, "gap_eV": {"r²SCAN+rVV10": 0.6, "HSE06-D3(BJ)": 0.98}, "dipole_e_Å": -0.08}, {"state": "the path's end", "is": "a minimum", "energy_eV": -1.9, "lengths_Å": {"Sn145–Ge15": 2.6, "H146–Ge11": 1.53, "Sn145–H146": 4.13}, "stiff_vibrations_per_cm": [1870, 1913, 1927, 2066], "bonded_neighbours_Å": {"Ge11": "H146 1.53, Si27 2.39, Si23 2.39, Si12 2.45", "Ge15": "Si27 2.40, Si31 2.40, Si16 2.44, Sn145 2.60", "Sn145": "H148 1.71, H149 1.71, H147 1.72, Ge15 2.60", "H146": "Ge11 1.53"}, "loewdin_charges_e": {"Ge11": 0.04, "Ge15": -0.12, "Sn145": 0.53, "H146": -0.01, "mean of all atoms": 0.04}, "moments_muB": {"cell": 0.0, "Si16": -0.57, "Si12": 0.56}, "gap_eV": {"r²SCAN+rVV10": 0.59, "HSE06-D3(BJ)": 0.95}, "dipole_e_Å": -0.16}]}, "structures": {"about": "Positions in Å of the reacting groups and the atoms that hold them, with the vacuum along +z. The slab is periodic in its plane, so two bonded atoms may be printed a cell apart. The minima and saddles are r²SCAN+rVV10's.", "the path's start": "Ge11 8.58 7.69 14.74; Si12 10.98 7.70 15.34; Ge15 8.27 11.52 15.37; Si16 10.56 11.52 14.54; Si23 7.79 5.64 13.78; Si27 7.80 9.73 13.77; Si31 7.78 13.35 13.81; Sn145 6.63 8.32 17.52; H146 7.89 7.67 16.42; H147 5.72 9.42 16.60; H148 5.79 6.92 17.98; H149 7.52 9.04 18.78", "the saddle": "Ge11 8.55 7.76 14.83; Si12 10.99 7.72 15.34; Ge15 8.29 11.41 15.22; Si16 10.63 11.49 14.53; Si23 7.78 5.68 13.86; Si27 7.82 9.68 13.62; Si31 7.75 13.36 13.83; Sn145 6.91 9.62 17.46; H146 7.89 8.42 16.30; H147 5.52 10.25 16.69; H148 6.45 8.20 18.30; H149 7.69 10.64 18.59", "the path's end": "Ge11 8.34 7.66 15.01; Si12 10.79 7.69 14.96; Ge15 8.40 11.54 15.04; Si16 10.84 11.56 14.95; Si23 7.80 5.68 13.80; Si27 7.78 9.61 13.75; Si31 7.78 13.45 13.73; Sn145 7.12 11.67 17.30; H146 7.82 7.69 16.46; H147 5.45 11.52 16.91; H148 7.55 10.44 18.39; H149 7.37 13.21 18.02"}, "notes_on_the_results": {"doubts": ["A further relaxation, which began with an unpaired electron on each lone dangling bond, lowered the path's end by 0.17 eV in r²SCAN+rVV10, and the values use that form. The way to it wasn't calculated, and any other state with two such bonds may be too high by about as much.", "One of the potential's lowest adsorbed complexes reacted as DFT relaxed it, by this step or another, so there may be a way with no barrier, or a deeper well before the saddle."]}, "run_times": ["relaxations with the learned potential PET-MAD and D3(BJ) (144 atoms): 35 s on 8 vCPUs (Intel Xeon).", "r²SCAN+rVV10 relaxation in our DFT code, with the learned potential PET-MAD choosing the steps, 9 runs (144 to 151 atoms): 72 to 597 s each on 16 vCPUs (AMD EPYC, Intel Xeon).", "r²SCAN+rVV10 single point in our DFT code, with a search for lower electronic states, 11 runs (144 to 149 atoms): 112 to 319 s each on 16 vCPUs (AMD EPYC, Intel Xeon).", "search for the step's paths with the learned potential PET-MAD and D3(BJ) (149 atoms): 3,525 s on 16 vCPUs (AMD EPYC).", "r²SCAN+rVV10 relaxation of a molecule in our DFT code, with the learned potential PET-MAD choosing the steps (5 atoms): 16 s on 8 vCPUs (AMD EPYC).", "r²SCAN+rVV10 single point of a molecule in our DFT code, with a search for lower electronic states (5 atoms): 17 s on 8 vCPUs (AMD EPYC).", "r²SCAN+rVV10 search for saddles and their ends in our DFT code, with the learned potential PET-MAD choosing the steps (149 atoms): 948 s on 16 vCPUs (AMD EPYC).", "rev-vdW-DF2 single point of a molecule in our DFT code, with a search for lower electronic states (5 atoms): 12 s on 8 vCPUs (AMD EPYC).", "RPBE single point of a molecule in our DFT code, with a search for lower electronic states (5 atoms): 8 s on 8 vCPUs (AMD EPYC).", "HSE06-D3(BJ) single point of a molecule in our DFT code, with a search for lower electronic states (5 atoms): 15 s on 8 vCPUs (AMD EPYC).", "rev-vdW-DF2 single point in our DFT code, with a search for lower electronic states (144 atoms): 73 s on 16 vCPUs (AMD EPYC).", "RPBE single point in our DFT code, with a search for lower electronic states (144 atoms): 47 s on 16 vCPUs (AMD EPYC).", "HSE06-D3(BJ) single point in our DFT code, with a search for lower electronic states (144 atoms): 20 s on one H200.", "rev-vdW-DF2 single points on 3 structures in our DFT code, with a search for lower electronic states (149 atoms): 299 s on 16 vCPUs (AMD EPYC).", "RPBE single points on 3 structures in our DFT code, with a search for lower electronic states (149 atoms): 321 s on 16 vCPUs (Intel Xeon).", "HSE06-D3(BJ) single points on 3 structures in our DFT code, with a search for lower electronic states (149 atoms): 71 s on one H100.", "r²SCAN+rVV10 force constants by finite differences in our DFT code, 4 runs (144 to 149 atoms): 375 to 2,720 s each on 16 vCPUs (AMD EPYC, Intel Xeon).", "r²SCAN+rVV10 force constants by finite differences in our DFT code (5 atoms): 55 s on 8 vCPUs (AMD EPYC)."]}